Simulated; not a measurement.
{"property": "capture of carriers at a defect's level", "host": "α-quartz SiO₂", "formula": "SiO2", "space_group": "P3_221", "defect": "As on a site of Si next to an interstitial O", "symbol": "As_Si–O_i", "level": "(-2/-3)", "method": "Every value is calculated by DFT, and not measured, in our plane-wave PAW DFT code. Each is under its method's name: the screened hybrid HSE06; DD-r²SCAN, which is r²SCAN with a share of 1/ε∞ = 0.417 of unscreened exact exchange; the middle-range hybrid HISS; or plain r²SCAN, whose gap is too narrow. The cell has 144 sites, on r²SCAN's lattice, with one mean-value k-point and smooth cutoffs centred on 510 eV (HSE06 and HISS) and 540 eV (DD-r²SCAN and r²SCAN). Each charge's start came from a search of many sites, shapes and spins in r²SCAN and HSE06, on an earlier build. HSE06 relaxed those starts. To find two states that a downhill path joins, one charge's structure is then given the other charge and relaxed. Each method relaxed both states at those spins, and followed each along the line through the minima, with closed shells kept unpolarised. Lower electronic states were searched for at both minima's structures, and not at the other points. The points take a looser SCF tolerance than the default, which moved a test's energy by under 0.2 meV. Where the carrier leaves its orbital on the defect, the difference of the two curves is extended as a straight line. Levels have Kumagai and Oba's correction (Phys. Rev. B 89, 195205), and count from that method's own band edges. The ions beyond the cell are added, as a second vibration that a point charge displaces, to the relaxation energies, Huang–Rhys factors, light, barriers and cross-sections. Cross-sections follow Alkauskas, Yan and Van de Walle (Phys. Rev. B 90, 075202), on each method's anharmonic curves. All take HSE06's electron–phonon coupling with the bands within 26 meV of the edge, uncorrected for the cell's charge, and a point charge's Sommerfeld factor at HSE06's harmonic mean mass. That analysis is by our own code. There is no spin–orbit coupling, dispersion term, vibrational entropy or narrowing of the gap by vibrations.", "lab_check": {"result": "This kind missed most of the marks that were set before it was compared with measurements. Only its levels passed. The figures are HSE06's, mostly for Si, Ge and GaN, and no gate oxide or silicon nitride was checked.", "levels": "Passed in HSE06 and DD-r²SCAN, and missed in the other two. 55 of 57 were found, and missed by 0.13 eV on average (10% of the gap), and by up to 0.67. DD-r²SCAN's missed by 0.13, HISS's by 0.18 and r²SCAN's by 0.28. Differences within a host missed by 0.14 eV, which is 90% of their mean size, though those over 0.2 eV had the right sign in 93% of pairs. The only three in oxides (Ga₂O₃ and ZnO) were all about 0.4 eV too shallow (34 to 71% of their depth). HSE06's gaps of GaN and AlN are 8% too narrow, and the other hybrids' 5 to 16% too wide. Oxides' gaps may be further off.", "relaxation_energies": "Missed. 20 were too large by 0.17 eV on average (53% of the measured mean), as an offset and not a factor, and the other hybrids' were larger still. In GaN about 0.07 eV of that comes from how the measured ones are defined. Changes within a host were good to 28%, and those over 0.1 eV had the right sign in 96% of pairs. Ten phonon energies were 37% too low, largely as they leave out the ions beyond the cell.", "light": "Missed. All 16 energies were too low, by 0.45 eV on average (17%; DD-r²SCAN's missed by 12% and HISS's by 11%) and by up to 1.3 in ZnO, though changes over 0.2 eV within a host all had the right sign. Ten widths in GaN were within 11% on average, but their order was unreliable.", "cross_sections": "Missed badly. 30 of 44 got a value. The 16 that release under three times their relaxation energy were off by a median factor of 10, and by up to 10⁵. The other 14 were off by a median factor of about 6,000, and by up to 10¹⁰ or more, nearly all too low, as were all 7 at attractive centres.", "barriers": "Missed. The cross-sections' own had a value for only 11, which missed by 0.02 eV on average, or as much as their size. Of the 16 classical barriers on the curves, 8 were under 0.1 eV, and the rest were 0.12 to 2.3 eV. So a high barrier or a small cross-section here doesn't show that the real capture is slow."}, "known_error": "A random sample, of 69 levels of 25 defects, was repeated in HSE06 in a cell about twice as large, at one k-point. In gaps over 2 eV the levels moved by 0.3% of the gap on average, the relaxation energies by 1.5% of their mean and the barriers by 5% of theirs. In narrower gaps those were 1.3%, 7% and 27%, the last mostly in a few cases. Cross-sections typically moved under twofold, but at worst by over 10⁵ (in Ge). By the later, fuller set of those repeats, about one in nine distances between the minima, and one in seven Huang–Rhys factors, moved by 10% or more. Searching 26 crossings in all coordinates changed their barriers by about 20% of their mean, and lowered 5 by over 0.1 eV. In a small cell, VASP's HSE06 repeated 172 sums of the two relaxation energies to 0.3% of their mean in the wider gaps, and to 0.5% in the narrower. In one more it ended in another electronic state, and was 55% higher. A barrier that rests on an extended curve is rough. Searching 61 defects again, with three times the random moves, found a lower state at 7 of their 183 stable charges (4%).", "definitions": "Q is the mass-weighted distance along the straight line from the higher charge's minimum (x = 0) to the lower's (x = 1). A charge's relaxation energy is its energy at the other's structure above its own minimum. Its phonon energy is from the cell's curvature along Q about that minimum, and its Huang–Rhys factor counts the phonons in its relaxation. A barrier on the curves is the least classical energy at which the two states meet, with the carrier at its band's edge. Tunnelling or a crossing off the line can make a real activation energy far lower, and a repulsive centre's field adds to it. Marcus's is (released − λ)²/4λ, for the mean relaxation energy λ, where the two are within twofold. A capture is inverted if it releases more than the final charge's relaxation energy. Light's energies are vertical ones, between the level and that band's edge. They're given where they lie in the gap and both charges keep the carrier on the defect, and don't show that it glows. A width is at half height, for a Gaussian. It takes one vibration along the line for all those in the cell, and so is narrower than they would give wherever soft and stiff ones both take part. A cross-section is for direct capture by many phonons alone, into one final structure, and is the coefficient over √(3kT/m), with the density-of-states mass. It leaves out capture through excited or hydrogen-like states, other vibrations, Auger capture and light, so a real one can be far larger. The carrier is taken to be in its band, though many oxides trap holes by themselves. A host's atom between the sites, with an empty site beside it, has sometimes just swung aside by about 1 Å, with its bonds whole. A small v is a vacancy.", "notes_with_values_in_HSE06_unless_they_name_another_method": ["Some of these results are doubtful; see the notes after them."], "band_gap_eV": {"HSE06": 7.82, "DD-r²SCAN": 10.58, "HISS": 8.97, "r²SCAN": 6.61}, "level_above_valence_band_eV": {"HSE06": 5.71, "DD-r²SCAN": 7.59, "HISS": 6.45, "r²SCAN": 4.87}, "distance_between_the_minima_u½Å": {"HSE06": 4.17, "DD-r²SCAN": 4.44, "HISS": 4.35, "r²SCAN": 4.0}, "longest_move_of_an_atom_Å": {"HSE06": 0.45, "DD-r²SCAN": 0.52, "HISS": 0.5, "r²SCAN": 0.42}, "part_of_each_relaxation_energy_from_ions_beyond_the_cell_eV": 0.33, "states": [{"charge": -2, "net_spin_μB": 1, "structure_in_HSE06": "One O lies between the sites, with 1 Si at 1.71 Å and 1 As at 1.77 Å. One O lies between the sites, with 2 Si at 1.69 to 1.73 Å. One As lies 0.34 Å from a 4-fold site of Si, with 4 O at 1.74 to 1.88 Å. A 2-fold site of O is empty, 1.39 Å from the O, 1.63 Å from the O and 1.29 Å from the As. Of the host's other atoms, these have drawn together: Si–Si from 3.06 to 2.57 Å.", "relaxation_energy_eV": {"HSE06": 1.49, "DD-r²SCAN": 1.81, "HISS": 1.72, "r²SCAN": 1.28}, "phonon_energy_meV": {"HSE06": 26, "DD-r²SCAN": 29, "HISS": 28, "r²SCAN": 25}, "Huang_Rhys_factor": {"HSE06": 47.0, "DD-r²SCAN": 54.0, "HISS": 52.0, "r²SCAN": 40.0}}, {"charge": -3, "net_spin_μB": 0, "structure_in_HSE06": "One O lies between the sites, with 1 Si at 1.67 Å and 1 As at 1.80 Å. One O lies between the sites, with 2 Si at 1.66 to 1.76 Å. One As lies 0.54 Å from a 4-fold site of Si, with 4 O at 1.80 to 2.23 Å. A 2-fold site of O is empty, 1.49 Å from the O, 1.72 Å from the O and 1.09 Å from the As.", "relaxation_energy_eV": {"HSE06": 1.82, "DD-r²SCAN": 2.08, "HISS": 2.04, "r²SCAN": 1.68}, "phonon_energy_meV": {"HSE06": 26, "DD-r²SCAN": 26, "HISS": 26, "r²SCAN": 26}, "Huang_Rhys_factor": {"HSE06": 60.0, "DD-r²SCAN": 71.0, "HISS": 68.0, "r²SCAN": 55.0}}], "electron_capture": {"reaction": "As_Si–O_i(-2) + e⁻ → As_Si–O_i(-3)", "centre": "repulsive", "energy_released_eV": {"HSE06": 2.11, "DD-r²SCAN": 2.99, "HISS": 2.52, "r²SCAN": 1.74}, "barrier_on_the_curves_eV": {"HSE06": 0.01, "HISS": 0.03, "r²SCAN": 0.0}, "Marcus's_barrier_eV": {"HSE06": 0.03, "DD-r²SCAN": 0.14, "HISS": 0.06, "r²SCAN": 0.01}, "emitted_light_eV": {"HSE06": 0.29, "DD-r²SCAN": 0.9, "HISS": 0.49, "r²SCAN": 0.06}, "its_width_at_0_K_eV": {"DD-r²SCAN": 0.71}, "absorbed_light_that_frees_the_carrier_eV": {"HSE06": 3.6, "DD-r²SCAN": 4.8, "HISS": 4.24, "r²SCAN": 3.02}, "doubts_on_the_cross_section": "A point charge overstates the repulsion of so heavy or weakly screened a carrier.", "direct_multiphonon_cross_section_at_300_K_cm²": {"HSE06": 1.1e-22, "DD-r²SCAN": 1.2e-23, "HISS": 7.2e-23, "r²SCAN": 1.3e-22}, "its_range_among_the_hybrids_in_decades": 1.0, "in_HSE06": {"coupling_eV_per_u½Å": 0.024, "coupling_taken_at": "As_Si–O_i(-3)", "Sommerfeld_factor_at_300_K": 1.3e-08, "coefficient_at_300_K_cm³_per_s": 1.9e-15, "cross_section_cm²": {"150 K": "under 1e-24", "450 K": 1.4e-21}, "its_activation_energy_near_300_K_eV": 0.18}}, "hole_capture": {"reaction": "As_Si–O_i(-3) + h⁺ → As_Si–O_i(-2)", "centre": "attractive", "energy_released_eV": {"HSE06": 5.71, "DD-r²SCAN": 7.59, "HISS": 6.45, "r²SCAN": 4.87}, "barrier_rests_on_an_extended_curve_in": "HSE06, DD-r²SCAN, HISS and r²SCAN", "barrier_on_the_curves_eV": {"HSE06": "over 2.5", "DD-r²SCAN": "over 2.5", "HISS": "over 2.5", "r²SCAN": "over 2.5"}, "Marcus's_barrier_eV": {"HSE06": 2.49, "DD-r²SCAN": "over 2.5", "HISS": "over 2.5", "r²SCAN": 1.94}, "emitted_light_eV": {"HSE06": 4.22, "DD-r²SCAN": 5.78, "HISS": 4.73, "r²SCAN": 3.59}, "its_width_at_0_K_eV": {"HSE06": 0.58, "DD-r²SCAN": 0.61, "HISS": 0.6, "r²SCAN": 0.55}, "absorbed_light_that_frees_the_carrier_eV": {"HSE06": 7.54, "DD-r²SCAN": 9.68, "HISS": 8.49, "r²SCAN": 6.55}, "doubts_on_the_cross_section": "In HSE06 the capture releases over three times its relaxation energy, where one vibration gives far too little, and other routes usually take over. An attractive centre often captures much faster through its hydrogen-like states.", "direct_multiphonon_cross_section_at_300_K_cm²": {"HSE06": "under 1e-24", "DD-r²SCAN": "under 1e-24", "HISS": "under 1e-24", "r²SCAN": "under 1e-24"}, "in_HSE06": {"coupling_eV_per_u½Å": 0.015, "coupling_taken_at": "As_Si–O_i(-2)", "Sommerfeld_factor_at_300_K": 190.0}}, "agreement_between_methods": {"the_level_lies": {"in the gap's upper half": "HSE06, DD-r²SCAN, HISS and r²SCAN"}, "the_lower_barrier_on_the_curves_is": {"the electron's": "HSE06, DD-r²SCAN, HISS and r²SCAN"}, "the_electron's_capture_is": {"inverted": "HSE06, DD-r²SCAN, HISS and r²SCAN"}, "the_hole's_capture_is": {"inverted": "HSE06, DD-r²SCAN, HISS and r²SCAN"}, "range_of_λ_among_the_hybrids_as_percent_of_its_mean": 16}, "atoms_in_HSE06": {"orbital_that_takes_the_carrier": "By Löwdin's projections at x = 0.5 and one k-point, which can make like atoms differ, it has 39% on As1 (mostly s), 22% on O1 (mostly p) and 18% on O5 (mostly p), and 0% on the half of the atoms that is furthest from the defect.", "bonds_and_near_distances_that_change_most_Å_from_-2_to_-3": ["O1–O5 3.59 → 4.00", "O5–As1 1.882 → 2.229", "O4–As1 1.766 → 1.846", "O3–As1 1.744 → 1.807", "Si3–O5 1.595 → 1.544", "O1–Si2 1.714 → 1.669", "O1–As1 1.769 → 1.798"], "columns": "atom | place at x = 0, in Å from the defect's middle | move to x = 1, in Å | moments at x = 0 and 1, in μB | Bader charges likewise", "nearest_atoms": ["O1 | -0.65 -0.68 -0.65 | -0.23 0.06 0.08 | 0.26 0.00 | -1.32 -1.48", "O2 | -0.32 1.61 0.19 | 0.00 0.10 -0.09 | 0.02 0.00 | -1.65 -1.66", "As1 | 0.69 -1.03 0.45 | -0.04 0.16 -0.12 | 0.39 0.00 | 2.39 1.97", "Si1 | -1.53 2.75 0.50 | -0.01 0.02 -0.01 | 0.00 0.00 | 3.33 3.33", "Si2 | -1.05 0.89 -1.21 | -0.09 0.00 -0.02 | 0.01 0.00 | 3.32 3.32", "O3 | 0.88 -2.58 -0.34 | -0.13 0.11 -0.17 | 0.02 0.00 | -1.49 -1.50", "O4 | -0.13 -1.65 1.88 | -0.01 0.01 -0.07 | 0.04 0.00 | -1.47 -1.51", "O5 | 2.45 -1.07 1.12 | 0.27 -0.34 -0.14 | 0.17 0.00 | -1.47 -1.59", "Si3 | 3.29 -1.58 2.38 | 0.12 -0.09 -0.04 | 0.02 0.00 | 3.33 3.31", "O6 | 4.81 -1.82 1.88 | 0.21 0.01 0.20 | 0.01 0.00 | -1.67 -1.68"]}, "curves_in_HSE06": {"columns": "x | Q in u½Å | the cell's energy in eV above its own minimum, of As_Si–O_i(-2) | of As_Si–O_i(-3). Brackets mark a point that the curve leaves out, as one charge's electrons are changing their state there or before it, and a dash one that wasn't obtained.", "points": ["-1.34 | -5.60 | 2.539 | (6.476)", "-0.96 | -4.01 | 1.379 | (5.136)", "-0.63 | -2.63 | 0.602 | 3.830", "-0.32 | -1.34 | 0.155 | 2.600", "0.00 | 0.00 | 0.000 | 1.490", "0.25 | 1.04 | 0.086 | 0.829", "0.50 | 2.08 | 0.328 | 0.362", "0.75 | 3.13 | 0.695 | 0.089", "1.00 | 4.17 | 1.158 | 0.000", "1.31 | 5.47 | 1.836 | 0.133", "1.67 | 6.95 | 2.731 | 0.594", "2.03 | 8.46 | (3.824) | 1.402", "2.40 | 10.02 | – | 2.611"]}, "host_crystal": {"primitive_cell_Å": ["4.9192 0.0000 0.0000", "-2.4596 4.2602 0.0000", "0.0000 0.0000 5.4160"], "supercell_matrix": [[-2, 1, 0], [-2, -3, 0], [2, 1, 2]], "nearest_image_Å": 13, "means_over_directions_in_r²SCAN": {"optical_permittivity": 2.4, "static_permittivity": 4.5, "mean_longitudinal_optical_phonon_meV": 124}, "masses_of_one_band_and_valley_in_HSE06": {"electron": {"density_of_states": 0.49, "harmonic_mean": 0.49}, "hole": {"density_of_states": 4.2, "harmonic_mean": 3.0}}}, "notes_on_the_results": {"notes_with_values_in_HSE06_unless_they_name_another_method": ["This As_Si–O_i(-2) lies 0.52 eV above the lowest that was found at that charge, and so is metastable. The level between the two charges' lowest states is at 6.23 eV from the valence band's edge.", "As_Si–O_i(-2) is never the lowest charge (a negative U), by at least 0.45 eV: -1 and -3 are equal at 6.68 eV from the valence band's edge.", "In the search for starts this pair at -3 lay above its separated parts at every Fermi level, so there it isn't bound, and would last only while they can't move.", "In HSE06, DD-r²SCAN, HISS and r²SCAN the charge correction of As_Si–O_i(-3) is large or fits poorly, so the level is less sure.", "A level that involves a strongly relaxed state can depend on the cell. "]}, "run_times": ["HSE06 relaxation and search for lower electronic states in our DFT code, 4 runs (145 atoms): 17 to 25 s each on one H100.", "HSE06 in our DFT code: both charges' relaxations, the points of both curves, and the searches for lower electronic states (145 atoms): 120 s on one H100.", "HSE06 relaxation of the perfect supercell, and band edges in the primitive cell, in our DFT code (144 atoms): 15 s on one H200.", "HSE06 electron–phonon couplings with the band edges in our DFT code (145 atoms): 101 s on one H100.", "DD-r²SCAN in our DFT code: both charges' relaxations, the points of both curves, and the searches for lower electronic states (145 atoms): 224 s on one H100.", "DD-r²SCAN relaxation of the perfect supercell, and band edges in the primitive cell, in our DFT code (144 atoms): 14 s on one H200.", "HISS in our DFT code: both charges' relaxations, the points of both curves, and the searches for lower electronic states (145 atoms): 170 s on one H100.", "HISS relaxation of the perfect supercell, and band edges in the primitive cell, in our DFT code (144 atoms): 24 s on one H200.", "r²SCAN in our DFT code: both charges' relaxations, the points of both curves, and the searches for lower electronic states (145 atoms): 498 s on 32 vCPUs (Intel Xeon 6975P-C).", "r²SCAN relaxation of the perfect supercell, and band edges in the primitive cell, in our DFT code (144 atoms): 10 s on 32 vCPUs (AMD EPYC)."]}